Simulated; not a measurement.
{"formula": "C16H20O3", "space_group": "P-1", "property": "refractive index and optical absorption", "method": {"name": "r²SCAN+rVV10 by independent particles, moved to HSE06's gap, without excitons, local fields, phonons or spin–orbit coupling", "program": "dft", "known_error": "In our tests on three crystals of molecules or rare-gas atoms the refractive index was 6 to 9% too high, partly because their relaxed cells are denser than the measured ones."}, "notes": ["Local fields, which are strong in a molecule or a molecular ion, would lower the index most along its bonds, and can halve the birefringence, though they hardly changed a carbonate's.", "The onsets rest on HSE06's gap, which is too narrow in such crystals, and leave out excitons, which lower a real edge and so take back much of that error, or reverse it. In our two tests, that gap lay 0.3 and 0.4 eV above the measured edge of absorption.", "Coordinates of k are in the reciprocal axes of the conventional cell.", "The remaining notes are on the crystal's structure and ground state.", "In a crystal of molecules, the gap in r²SCAN+rVV10 was typically 35 to 45% narrower than by G₀W₀ in our tests."], "structure": {"cell": {"a": 7.992, "b": 8.562, "c": 10.542, "alpha": 69.08, "beta": 79.37, "gamma": 91.15}, "sites": [["C", "2i", -0.0104, 0.2379, 0.41], ["C", "2i", 0.0406, 0.7639, 0.9435], ["C", "2i", 0.0375, 0.2385, 0.2696], ["C", "2i", 0.0828, 0.7509, 0.8148], ["C", "2i", 0.1032, 0.1996, 0.4966], ["C", "2i", 0.1286, 0.2067, 0.0107], ["C", "2i", 0.1672, 0.7446, 0.0352], ["C", "2i", 0.1873, 0.7204, 0.5408], ["C", "2i", 0.1977, 0.5316, 0.616], ["C", "2i", 0.2071, 0.2175, 0.2175], ["C", "2i", 0.2377, 0.7635, 0.3849], ["C", "2i", 0.252, 0.201, 0.0898], ["C", "2i", 0.2755, 0.1698, 0.452], ["C", "2i", 0.3314, 0.163, 0.8341], ["C", "2i", 0.3446, 0.2232, 0.2967], ["C", "2i", 0.4163, 0.409, 0.2492], ["H", "2i", 0.0645, 0.1816, 0.6052], ["H", "2i", 0.1005, 0.4593, 0.5938], ["H", "2i", 0.1322, 0.6283, 0.1263], ["H", "2i", 0.1686, 0.8469, 0.0742], ["H", "2i", 0.1607, 0.6846, 0.3512], ["H", "2i", 0.1781, 0.495, 0.7282], ["H", "2i", 0.2151, 0.7354, 0.7787], ["H", "2i", 0.2254, 0.8945, 0.3251], ["H", "2i", 0.2803, 0.7903, 0.5698], ["H", "2i", 0.295, 0.7396, 0.9795], ["H", "2i", 0.3221, 0.4958, 0.5781], ["H", "2i", 0.3164, 0.4891, 0.2649], ["H", "2i", 0.3713, 0.7408, 0.3592], ["H", "2i", 0.3294, 0.1487, 0.736], ["H", "2i", 0.3825, 0.1801, 0.0551], ["H", "2i", 0.3757, 0.0505, 0.9034], ["H", "2i", 0.4169, 0.2729, 0.8177], ["H", "2i", 0.4753, 0.4523, 0.139], ["H", "2i", 0.5131, 0.4161, 0.3081], ["H", "2i", 0.4887, 0.9367, 0.6443], ["O", "2i", 0.1601, 0.1845, 0.8885], ["O", "2i", 0.3744, 0.1136, 0.5313], ["O", "2i", 0.4802, 0.1299, 0.2683]], "relaxed_in": "r²SCAN+rVV10", "starting_structure": "a measured one from the Crystallography Open Database"}, "values": {"refractive_index_at_long_wavelengths": 1.77, "electronic_permittivity": 3.15, "refractive_index_at_589_nm": 1.85, "refractive_index_at_589_nm_by_polarisation": {"at 26° from b": 1.56, "at 30° from a": 1.85, "at 16° from c": 2.15}, "birefringence_at_long_wavelengths": 0.42, "birefringence_at_589_nm": 0.59, "abbe_number": 7.9, "onset_of_direct_absorption_at_1_per_μm_eV": 2.96, "onset_above_band_gap_eV": 0.1, "onset_of_direct_absorption_at_10_per_μm_eV": 2.96, "direct_absorption_at_589_nm_per_μm": 0, "efficiency_of_an_ideal_solar_cell_0.5_μm_thick_by_direct_absorption_percent": 4.9}, "ground_state": {"method": "r²SCAN+rVV10", "program": "dft", "energy_above_hull_meV_per_atom": 151, "magnetic_order": "none"}, "notes_on_the_results": {"notes": ["Every transition is moved up by 0.70 eV, which makes the least direct gap 2.96 eV, as in HSE06. The band gap in HSE06 is 2.86 eV, and without phonons nothing is absorbed between the two.", "The transition across r²SCAN+rVV10's least direct gap, at the zone-boundary point k = (0, 0.5, 0.5), is forbidden or nearly so: its Kane energy 2|p|²/m is under 0.01 eV. The first transition at that point whose mean Kane energy is 1 eV or more lies 1.82 eV higher. But absorption is strong just above that gap, so the transition across the least direct gap doesn't describe the edge.", "Some polarisation reaches 1 per μm at 2.96 eV, and at 4.80 eV all of them do, a spread of 1.85 eV. The first polarisation lies at 7° from c and the last at 29° from b, 84° apart. In between, the strongest absorption falls back to 1.2 per μm, at 4.32 eV.", "Up to 10 eV, the mean ε₂, smoothed by 0.1 eV, has 6 peaks, of which the lowest in energy and the most prominent are 2.1 at 3.0 eV, 3.7 at 5.0 eV, 1.9 at 5.5 eV and 1.9 at 6.1 eV.", "The mean indices, the absorption, its onsets and the efficiency are from n and k averaged over the three principal polarisations, whose permittivities are the eigenvalues of the complex tensor. The electronic permittivity is the mean of those eigenvalues in the static limit, and so needn't be the mean index squared.", "Sunlight (AM1.5G) offers 2.7 mA/cm² above the band gap of 2.86 eV, of which a film 500 nm thick on a mirror, with no reflection at its front, absorbs 2.1 by direct transitions. With only the radiative loss of a perfect absorber with that gap, a film's efficiency would be 4.9%.", "The remaining notes are on the crystal's structure and ground state.", "Its volume ends 9% smaller than in the measured structure from which it began. The calculation leaves out thermal and zero-point expansion."]}, "run_times": {"this_property": ["HSE06 single point with band energies (78 atoms, 18 k-points, bands at 7 k-points): 45 s on 32 vCPUs (Intel Xeon).", "r²SCAN+rVV10 single point with independent-particle optics (78 atoms, 32 k-points, 274 bands, k·p interpolation between the k-points): 79 s on 16 vCPUs (Intel Xeon).", "r²SCAN+rVV10 single point with independent-particle optics (78 atoms, 32 k-points, 1 k-point for the optics, 98 empty bands): 86 s on 16 vCPUs (Intel Xeon).", "Together these used 68 vCPU-minutes."]}}